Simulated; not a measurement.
{"formula": "TaO(PO4)", "space_group": "P4/n", "property": "relaxed structure and formation energy", "method": {"name": "r²SCAN", "program": "dft", "known_error": "On oxides and halides in our tests, it missed measured formation enthalpies by 0.07 eV per atom and volumes by 1% on average. Its competing phases and elements may have used any of our builds. Put on one zero, their energies agreed within 0.13 meV per atom in nine of ten, but about one magnetic run in fifty ended in another state."}, "notes": ["A learned potential took the relaxation's first steps, and DFT finished it. No distortion of lower symmetry was looked for, except any that an order of spins or orbitals brings, so the crystal may be unstable against one.", "The values with spin–orbit coupling rest on a further run, with no atom moved. All the others leave it out.", "The hull is built from a list of measured and predicted phases of these elements, in the same method. Most of those were relaxed by a learned potential and then loosely by DFT, which in a few left the potential's cell as it was.", "In our tests the cohesive energies of 22 transition metals missed by 0.4 eV per atom on average, and a compound carries its elements' errors in proportion.", "A label such as O1 counts that element's sites, in the structure's order.", "The formation energy is relative to bcc Ta, black P (measured enthalpies usually start from red P or else from white P, which lies higher) and O₂ molecules.", "In a wide-gap oxide of Ti, V, Nb, Ta, Mo or W, the gap in r²SCAN is typically 0 to 15% below the measured edge of absorption, by our tests."], "values": {"formation_energy_eV_per_atom": -2.792, "energy_above_hull_meV_per_atom": 20, "cohesive_energy_eV_per_atom": 6.44, "band_gap_eV": 4.42, "gap_is_direct": false, "least_direct_gap_eV": 4.79, "density_g_per_cm3": 5.83, "volume_Å3_per_atom": 11.87, "magnetic_order": "none", "formation_energy_with_spin_orbit_eV_per_atom": -2.789, "band_gap_with_spin_orbit_eV": 4.33, "least_direct_gap_with_spin_orbit_eV": 4.77, "dimensions_of_bonding": 3, "is_polar": false, "nearest_neighbours_Å": {"P–O": 1.53, "Ta–O": 1.81}, "neighbours": {"Ta": "6 O (1 at 1.81, 4 at 1.98 and 1 at 2.19 Å) [TaO₆ octahedron, uneven bonds, angles 84 to 96°]", "P": "4 O at 1.53 Å", "O1": "2 Ta at 1.81 and 2.19 Å (180° apart)", "O2": "1 P at 1.53 Å and 1 Ta at 1.98 Å (P–O–Ta 151°)"}, "shortest_distances_of_other_pairs_Å": {"Ta–Ta": 4.0}, "lowest_mixture_of_other_formulas": [{"formula": "Ta7(P2O7)8", "space_group": "R-3", "share_of_atoms": 0.659, "formation_energy_eV_per_atom": -2.485, "structure_is_from": "the Materials Project"}, {"formula": "Ta9O21(PO4)", "space_group": "I-4", "share_of_atoms": 0.329, "formation_energy_eV_per_atom": -3.044, "structure_is_from": "the Materials Project"}, {"formula": "O2", "space_group": "C2/m", "share_of_atoms": 0.013, "formation_energy_eV_per_atom": -0.028, "structure_is_from": "the Materials Project"}], "energy_above_that_mixture_meV_per_atom": -154}, "measured": ["Measured on TaPO5 (P21/c): volume 14.08 Å³/atom (diffraction)."], "structure": {"origin_choice": 2, "cell": {"a": 6.447, "c": 3.998}, "sites": [["Ta", "2c", 0.25, 0.25, 0.2677], ["P", "2a", 0.25, 0.75, 0], ["O", "2c", 0.25, 0.25, 0.7206], ["O", "8g", 0.0557, 0.738, 0.7821]], "relaxed_in": "r²SCAN", "before_relaxation": {"source": "a calculated one from the Materials Project", "space_group": "P4/n", "origin_choice": 2, "cell": {"a": 6.493, "c": 4.088}, "sites": [["Ta", "2c", 0.25, 0.25, 0.2646], ["P", "2a", 0.25, 0.75, 0], ["O", "2c", 0.25, 0.25, 0.7078], ["O", "8g", 0.0554, 0.731, 0.7877]]}}, "notes_on_the_results": {"notes": ["Through its 6 O, Ta shares corners with 2 Ta (Ta–O–Ta 180°) and 4 P. Through its 4 O, P shares corners with 4 Ta.", "The crystal lies 20 meV per atom above another structure of this formula, one from the Materials Project in space group Pnma. That structure has a formation energy of −2.812 eV per atom and 14.6 Å³ per atom, and is listed with 28 atoms in its primitive cell. On its own mesh of k-points, that structure's gap is 3.6 eV in r²SCAN.", "No moments survive from a start with parallel spins.", "The band gap is indirect, from R to a point near k = (0.47, 0.4, 0). The least direct gap lies at a point near k = (0.29, 0.02, 0.5). Here k is in the reciprocal axes of the conventional cell."]}, "run_times": {"relaxation_and_ground_state": ["r²SCAN single point, 2 runs (14 atoms): 5 s (45 k-points) and 6 s (54 k-points, spin-polarised) on 4 vCPUs (AMD EPYC).", "r²SCAN relaxation, 2 runs (14 atoms, 54 k-points): 10 s (7 steps) and 15 s (9 steps) on 4 vCPUs (AMD EPYC).", "r²SCAN relaxation (14 atoms, 216 k-points, 2 steps): 7 s on 16 vCPUs (Intel Xeon).", "r²SCAN single point with band energies, 3 runs (14 atoms, 54 k-points): from 5 s (bands at 10 k-points) to 10 s (bands at 70 k-points) on 4 vCPUs (AMD EPYC), summing to 23 s.", "r²SCAN+SOC single point with band energies (14 atoms, 45 k-points, bands at 10 k-points): 6 s on 16 vCPUs (AMD EPYC).", "Together these used 7.4 vCPU-minutes."]}}